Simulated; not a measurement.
{"formula": "CaYCuSe2S", "space_group": "Cmcm", "property": "surface energy and band edges", "of": {"face": "(0 1 1)", "termination": "Cu, with Se at 0.43 Å beneath it as cut"}, "method": {"name": "r²SCAN on a slab, with HSE06 for the band edges that are marked so", "program": "dft", "known_error": "In our tests on ten faces, ionisation energies were on average 0.4 eV off in HSE06 and 0.8 in r²SCAN, and up to 1.1 and 1.7 too low (MgO), and seven faces' affinities 0.3 and 0.4 eV off on average, and up to 0.9 and 1.2; the surface energy is untested."}, "notes": ["The band edges are the crystal's own, and leave out the face's states in the gap.", "The cut isn't flat, but goes round some atoms.", "The cut breaks 6.1 Ca–Se (3.07 Å), 3.0 Cu–Se (2.44 Å) and 3.0 Y–S (2.78 Å) bonds per nm², besides 6.1 Y–Cu (3.26 Å) and 3.0 Ca–Se (3.55 Å) contacts, for the two new faces together.", "The slab is bare and stoichiometric. A learned potential (PET-OMat) chose its cut and starting positions, from which r²SCAN relaxed it, with its middle held. A reconstruction may have been missed.", "The remaining notes are on the crystal's structure and ground state.", "r²SCAN puts Cu's and Ag's filled d levels too high, so such a compound's gap is typically 0.6 to 1.1 eV too narrow, and can close."], "values": {"surface_energy_J_per_m2": 0.5, "ionisation_energy_eV": 5.63, "electron_affinity_eV": 4.31, "ionisation_energy_hse06_eV": 6.07, "electron_affinity_hse06_eV": 4.22, "gap_at_face_eV": 0.74, "filled_surface_states_above_valence_top_eV": 0.59, "tensile_surface_stress_averaged_over_directions_N_per_m": 1.0, "outer_atoms_move_out_from_slab_middle_A": {"Cu": -0.33}}, "structure": {"cell": {"a": 3.955, "b": 12.994, "c": 10.314}, "sites": [["Ca", "4c", 0, 0.2578, 0.25], ["Y", "4a", 0, 0, 0], ["Cu", "4c", 0, 0.5211, 0.25], ["Se", "8f", 0, 0.3546, 0.5721], ["S", "4c", 0, 0.92, 0.25]], "relaxed_in": "r²SCAN", "starting_structure": "a calculated one from the Open Quantum Materials Database", "slab": {"atoms": 60, "thickness_A": 20.2, "surface_cell": {"a": 3.95, "b": 16.59, "gamma": 90.0}}}, "ground_state": {"method": "r²SCAN", "program": "dft", "energy_above_hull_meV_per_atom": 1, "magnetic_order": "none"}, "run_times": {"this_property": ["The learned potential PET-OMat, first guess at the structure, which DFT may not use (12 atoms): 8 s on 4 vCPUs (AMD EPYC).", "The learned potential PET-OMat, screening and relaxations of candidate slabs, 3 runs (at most 128 atoms): from 42 s (1 face) to 6.3 min (14 faces) on 16 vCPUs (AMD EPYC), summing to 7.9 min.", "r²SCAN relaxation in a fixed cell, 6 runs (cell with vacuum): from 24 s (24 atoms, 10 k-points, 5 steps) to 2.1 min (72 atoms, 12 k-points, 8 steps) on 16 vCPUs (AMD EPYC), summing to 5.1 min.", "r²SCAN single point, 6 runs: from 15 s (24 atoms, 96 k-points) to 1.9 min (72 atoms, 24 k-points, cell with vacuum) on 16 vCPUs (AMD EPYC), summing to 5.0 min.", "r²SCAN single point, 7 runs: from 14 s (12 atoms, 48 k-points) to 52 s (36 atoms, 12 k-points, cell with vacuum) on 4 vCPUs (AMD EPYC), summing to 4.1 min.", "r²SCAN single point with band energies, 3 runs (bands at 21 k-points, cell with vacuum): from 36 s (36 atoms, 12 k-points) to 3.7 min (72 atoms, 24 k-points) on 16 vCPUs (AMD EPYC), summing to 6.5 min.", "r²SCAN single point with band energies, 2 runs (12 atoms, bands at 1 k-point): 9 s (24 k-points) and 13 s (81 k-points) on 4 vCPUs (AMD EPYC).", "HSE06 single point with band energies (12 atoms, 81 k-points, bands at 2 k-points): 38 s on 16 vCPUs (AMD EPYC).", "HSE06 single point, 3 runs (cell with vacuum): from 46 s (24 atoms, 8 k-points) to 4.2 min (48 atoms, 10 k-points) on 16 vCPUs (AMD EPYC), summing to 6.5 min.", "Together these used 8.8 vCPU-hours.", "These runs were for 3 cuts of its faces together."]}}